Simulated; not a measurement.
{"material": "amorphous SiO₂/largely crystalline HfO₂ with an oxide layer of 75% Sr and 25% Sn", "family": "dipole layers between amorphous silica and largely crystalline hafnia", "design": {"dopant": "Sr", "codopant": "Sn", "share": 25}, "added_cations_1e14_per_cm2": {"Sn": 1.81, "Sr": 5.44}, "method": "Learned potentials made this structure. NEP89 quenched the two films, and PET-MAD relaxed them, and then, with every mass set to 25 u, melted the middle of the stack at 5000 K, held it at 3200 K for 4.5 ps, cooled it to 1400 K in 9 ps and then to 100 K, and relaxed it. r²SCAN at 500 eV (PAW, Γ point, dipole correction) then relaxed it for up to 12 steps, towards 0.12 eV/Å. Atoms tagged 0 stayed where the potentials put them, and those tagged 2 moved as one body. The undoped stacks' and crystalline oxides' values were calculated beforehand in the DFT code, with the same PAW files. A threshold shift is the vacuum step of a blank, which is the same stack with a layer of HfO₂, less this stack's.", "check_against_measurements": "This method missed its check: for six elements, differences between mean shifts were 0.32 V off, where 0.25 was allowed and predicting no change gives 0.44. That supports a large change's direction, and not its size. The other quantities are unchecked. No measured shift was compared for Sn. Measured with Sr alone, in other stacks: the most negative of five caps of unknown dose (Kirsch et al., Applied Physics Letters, 2008), whose shifts were 0.25 to 0.6 V in size (Sivasubramani et al., VLSI Symposium 2007).", "limits": "There is no silicon channel, gate metal or fixed charge, and the layer was put at the interface by hand. The potentials have no explicit long-range electrostatics. PET-MAD's energies favour large dipoles more than r²SCAN's do, so it probably exaggerates differences between layers. The slab's free faces can set its gap. The melt's height is fixed by an assumed volume for each oxide, which the added thickness mostly repeats.", "note": "This is one small glass. Its step scatters from glass to glass by 0.6 to 1.2 V, depending on the layer, so only the mean of many is a prediction. A state's shares are as the DFT code divides it among the atoms, and another division would give other shares.", "zero_of_the_shifts": "The blank only adds HfO₂ to HfO₂, which should shift nothing, yet its vacuum step lies 0.26 ± 0.05 V from that of the stack with no layer, for an unknown cause. So the zero of these shifts is unsure by about that much, and those from the blank were mostly more negative than the measured ones.", "threshold_shift_of_all_cells_V": {"mean": -0.89, "standard_error": 0.088, "cells": 121, "mean_from_the_stack_with_no_layer": -0.623}, "left_out_of_the_mean_because": "the gap was under 0.2 eV", "r2SCAN": {"vacuum_step_hafnia_less_silica_eV": -0.862, "slab_gap_eV": 0.038, "highest_filled_state_shares": {"O": 0.92, "Si": 0.01, "Hf": 0.03, "Sn": 0.03, "Sr": 0.0}, "lowest_empty_state_shares": {"O": 0.96, "Si": 0.0, "Hf": 0.03, "Sn": 0.0, "Sr": 0.0}, "threshold_shift_V": -1.137, "largest_force_left_eV_per_angstrom": 0.11, "dopants": {"Sn": {"effective_coordination_number": 3.98, "oxygen_bond_angstrom": 2.065, "share_of_its_oxygens_on_Si": 0.5, "share_of_its_oxygens_on_Hf": 0.5}, "Sr": {"effective_coordination_number": 5.56, "oxygen_bond_angstrom": 2.578, "share_of_its_oxygens_on_Si": 0.71, "share_of_its_oxygens_on_Hf": 0.57}}, "Si_O_Si_bridges": 38, "oxygens_on_one_Si": 20, "O_O_bonds": 0}, "structure_from_the_learned_potentials": {"cell_angstrom": [10.5, 10.5, 29.0], "elements": "O O O O Si O O Si O O O Si O O Si O O Si O O O O O O O O O O Si O Si O Si O O Si O Si O O O O Si O Si O O Si O O Si Si Si O O Si O O O O O Si Si O Si Si O Si Si Si O O O O O O O O O O O Hf Hf O Hf Hf O O O O O O O O O O O O O Hf O Hf O Hf O O O Hf O O O O Hf O O O O O Hf O Hf O Hf Hf Hf Hf Hf Hf Hf Hf O O O Hf Hf O O Hf O O O Hf O Hf Sn Sr O O Sr O O O Sr Sr Sr O O O Sn Sr O O", "tags": "101111010100111100110011010010011000100010010101010101110000000101001001112111112221212111222121222222121211122211112212112111112122122222221112111111111111111111", "positions_angstrom": [[1.035, 1.725, 9.919], [8.316, 8.392, 5.331], [7.49, 9.345, 19.218], [2.437, 9.108, 14.096], [4.216, 1.888, 14.283], [8.654, 5.497, 12.512], [6.318, 6.711, 5.152], [5.401, 2.198, 11.599], [1.421, 1.264, 5.406], [5.04, 1.518, 10.136], [6.534, 1.057, 5.831], [5.37, 5.598, 5.844], [3.793, 9.67, 10.046], [4.259, 5.264, 9.583], [7.616, 9.101, 11.107], [0.705, 4.097, 14.432], [9.181, 1.003, 5.472], [1.27, 0.757, 8.703], [8.488, 9.909, 12.137], [8.732, 9.875, 15.804], [0.269, 9.429, 5.607], [5.67, 9.144, 5.639], [7.276, 7.593, 11.557], [3.111, 7.515, 8.765], [2.613, 5.385, 7.447], [6.581, 5.232, 10.81], [7.86, 4.992, 8.008], [8.038, 2.604, 7.189], [4.977, 5.171, 11.065], [3.978, 0.631, 5.607], [2.709, 4.539, 6.063], [8.932, 6.185, 9.94], [2.489, 8.668, 9.77], [3.137, 3.019, 6.36], [5.168, 0.045, 7.904], [8.206, 8.943, 8.231], [1.351, 9.672, 9.166], [0.126, 0.5, 5.99], [1.202, 4.577, 5.47], [2.591, 0.856, 7.776], [4.638, 1.318, 12.783], [9.595, 8.329, 7.652], [6.825, 8.054, 5.913], [6.243, 9.787, 10.471], [2.78, 1.459, 6.275], [6.96, 2.325, 11.877], [8.992, 4.563, 5.669], [7.912, 6.079, 11.255], [10.44, 6.802, 5.678], [9.798, 7.517, 15.061], [10.389, 5.257, 6.151], [2.391, 7.836, 15.078], [3.793, 6.082, 8.288], [1.515, 6.679, 14.281], [9.618, 3.677, 9.794], [8.802, 8.294, 16.1], [3.939, 5.173, 5.175], [8.042, 10.459, 7.666], [7.034, 8.044, 7.542], [0.086, 0.824, 7.602], [4.993, 6.322, 7.244], [9.786, 8.22, 6.037], [7.77, 4.099, 6.659], [8.53, 9.038, 9.768], [9.235, 4.966, 8.878], [5.076, 0.014, 9.549], [6.305, 4.276, 6.0], [5.329, 0.082, 6.281], [0.944, 2.559, 13.99], [7.97, 1.132, 6.554], [10.423, 5.112, 7.786], [2.054, 8.153, 11.207], [4.332, 3.543, 20.231], [1.897, 5.276, 16.589], [5.723, 7.09, 23.794], [9.676, 7.211, 20.208], [9.607, 3.36, 20.242], [1.842, 8.234, 16.561], [3.934, 2.429, 17.578], [8.737, 4.944, 15.579], [8.486, 1.839, 22.031], [1.766, 8.836, 23.42], [4.352, 0.087, 22.321], [6.79, 6.557, 18.779], [9.599, 3.589, 22.321], [0.263, 5.584, 19.578], [5.764, 5.334, 21.838], [9.546, 0.411, 20.247], [8.936, 2.084, 18.195], [4.683, 7.002, 20.252], [8.165, 7.085, 23.846], [2.913, 0.087, 23.844], [3.237, 5.337, 22.032], [9.467, 8.074, 17.566], [0.472, 7.089, 23.792], [4.634, 3.654, 11.614], [5.723, 3.586, 23.796], [0.515, 8.835, 21.835], [2.914, 3.586, 23.848], [1.765, 5.336, 23.42], [8.164, 0.086, 23.844], [7.018, 8.836, 23.421], [1.451, 3.859, 19.452], [1.766, 1.834, 23.42], [4.03, 5.246, 18.14], [0.514, 5.337, 21.834], [4.692, 10.39, 20.215], [9.411, 9.054, 19.244], [2.328, 1.182, 19.309], [3.236, 1.838, 22.032], [8.488, 8.836, 22.031], [8.485, 5.338, 22.03], [0.104, 5.654, 15.613], [0.402, 2.445, 12.435], [1.741, 6.694, 19.029], [3.788, 7.079, 15.482], [8.164, 3.588, 23.848], [5.764, 1.829, 21.838], [5.535, 5.203, 19.592], [0.513, 1.828, 21.836], [9.446, 1.122, 16.457], [9.8, 5.449, 17.802], [7.016, 1.835, 23.422], [5.652, 8.673, 19.564], [5.94, 2.412, 16.659], [3.174, 7.034, 17.663], [4.249, 1.708, 19.503], [2.425, 3.78, 17.774], [4.351, 3.588, 22.324], [7.83, 2.193, 19.82], [2.914, 7.086, 23.846], [5.764, 8.834, 21.838], [10.498, 0.047, 17.961], [9.602, 0.088, 22.319], [7.016, 5.336, 23.422], [3.236, 8.837, 22.031], [0.473, 3.589, 23.79], [4.351, 7.089, 22.321], [5.724, 0.088, 23.794], [0.472, 0.087, 23.792], [6.434, 4.257, 17.185], [0.398, 1.85, 19.29], [4.333, 8.6, 18.079], [9.602, 7.087, 22.319], [7.801, 5.75, 17.214], [9.028, 1.516, 11.006], [0.185, 1.433, 14.862], [0.983, 2.408, 17.293], [0.176, 8.345, 12.905], [2.618, 2.368, 14.145], [7.664, 1.967, 15.79], [5.094, 3.231, 14.695], [2.394, 0.19, 16.834], [4.162, 8.618, 12.483], [3.359, 5.038, 14.155], [6.179, 1.629, 18.575], [4.434, 6.193, 12.157], [4.546, 0.914, 15.503], [1.056, 3.635, 10.784], [7.599, 3.782, 13.885], [7.037, 3.908, 19.928], [7.421, 7.434, 16.162]]}, "structure_after_r2SCAN": {"cell_angstrom": [10.5, 10.5, 29.0], "elements": "O O O O Si O O Si O O O Si O O Si O O Si O O O O O O O O O O Si O Si O Si O O Si O Si O O O O Si O Si O O Si O O Si Si Si O O Si O O O O O Si Si O Si Si O Si Si Si O O O O O O O O O O O Hf Hf O Hf Hf O O O O O O O O O O O O O Hf O Hf O Hf O O O Hf O O O O Hf O O O O O Hf O Hf O Hf Hf Hf Hf Hf Hf Hf Hf O O O Hf Hf O O Hf O O O Hf O Hf Sn Sr O O Sr O O O Sr Sr Sr O O O Sn Sr O O", "tags": "101111010100111100110011010010011000100010010101010101110000000101001001112111112221212111222121222222121211122211112212112111112122122222221112111111111111111111", "positions_angstrom": [[1.021, 1.742, 9.901], [8.316, 8.392, 5.331], [7.015, 9.512, 18.922], [2.068, 9.235, 13.914], [3.892, 1.921, 14.076], [8.709, 5.702, 12.514], [6.318, 6.711, 5.152], [5.219, 2.19, 11.49], [1.421, 1.264, 5.406], [4.84, 1.556, 10.028], [6.534, 1.057, 5.831], [5.37, 5.598, 5.844], [3.801, 9.607, 10.058], [4.326, 5.313, 9.583], [7.543, 9.159, 11.072], [0.423, 4.118, 14.277], [9.181, 1.003, 5.472], [1.27, 0.757, 8.703], [8.424, 9.929, 12.122], [8.254, 9.992, 15.488], [0.269, 9.429, 5.607], [5.67, 9.144, 5.639], [7.158, 7.636, 11.437], [3.096, 7.511, 8.727], [2.613, 5.385, 7.447], [6.586, 5.183, 10.997], [7.86, 4.992, 8.008], [8.038, 2.604, 7.189], [4.945, 5.197, 11.087], [3.978, 0.631, 5.607], [2.709, 4.539, 6.063], [8.898, 6.203, 9.919], [2.479, 8.638, 9.748], [3.137, 3.019, 6.36], [5.168, 0.045, 7.904], [8.206, 8.943, 8.231], [1.352, 9.683, 9.187], [0.126, 0.5, 5.99], [1.202, 4.577, 5.47], [2.591, 0.856, 7.776], [4.381, 1.312, 12.626], [9.595, 8.329, 7.652], [6.825, 8.054, 5.913], [6.248, 9.936, 10.424], [2.78, 1.459, 6.275], [6.781, 2.246, 11.763], [8.992, 4.563, 5.669], [7.896, 6.156, 11.239], [10.44, 6.802, 5.678], [9.407, 7.631, 14.812], [10.389, 5.257, 6.151], [1.994, 7.948, 14.863], [3.793, 6.082, 8.288], [1.148, 6.775, 14.052], [9.575, 3.684, 9.797], [8.398, 8.427, 15.806], [3.939, 5.173, 5.175], [8.042, 10.459, 7.666], [7.034, 8.044, 7.542], [0.086, 0.824, 7.602], [4.993, 6.322, 7.244], [9.786, 8.22, 6.037], [7.77, 4.099, 6.659], [8.519, 9.065, 9.773], [9.235, 4.966, 8.878], [5.006, 0.032, 9.519], [6.305, 4.276, 6.0], [5.329, 0.082, 6.281], [0.641, 2.587, 13.821], [7.97, 1.132, 6.554], [10.423, 5.112, 7.786], [2.026, 8.08, 11.161], [3.896, 3.754, 19.912], [1.475, 5.442, 16.369], [5.263, 7.293, 23.478], [9.2, 7.372, 19.898], [9.157, 3.584, 19.916], [1.398, 8.325, 16.329], [3.534, 2.603, 17.294], [8.357, 5.018, 15.301], [8.026, 2.042, 21.716], [1.306, 9.038, 23.104], [3.892, 0.29, 22.005], [6.424, 6.648, 18.447], [9.14, 3.792, 22.005], [-0.171, 5.767, 19.319], [5.304, 5.536, 21.522], [9.067, 0.627, 19.933], [8.54, 2.19, 17.898], [4.232, 7.204, 19.889], [7.705, 7.288, 23.531], [2.453, 0.289, 23.529], [2.777, 5.54, 21.717], [9.031, 8.277, 17.3], [0.012, 7.291, 23.476], [4.542, 3.681, 11.577], [5.263, 3.789, 23.48], [0.055, 9.038, 21.52], [2.454, 3.789, 23.532], [1.305, 5.539, 23.104], [7.704, 0.289, 23.529], [6.558, 9.038, 23.106], [1.025, 4.023, 19.201], [1.306, 2.037, 23.105], [3.626, 5.421, 17.851], [0.054, 5.54, 21.518], [4.208, 10.592, 19.922], [8.931, 9.234, 19.015], [1.892, 1.357, 19.028], [2.776, 2.041, 21.716], [8.028, 9.039, 21.716], [8.025, 5.54, 21.714], [-0.272, 5.74, 15.306], [0.109, 2.474, 12.285], [1.319, 6.862, 18.812], [3.403, 7.219, 15.259], [7.704, 3.791, 23.532], [5.304, 2.031, 21.523], [5.115, 5.395, 19.301], [0.053, 2.03, 21.52], [8.999, 1.216, 16.14], [9.391, 5.64, 17.499], [6.556, 2.038, 23.107], [5.15, 8.92, 19.28], [5.547, 2.504, 16.378], [2.752, 7.22, 17.466], [3.818, 1.908, 19.21], [2.038, 3.966, 17.533], [3.891, 3.791, 22.009], [7.41, 2.292, 19.516], [2.454, 7.289, 23.53], [5.304, 9.037, 21.522], [10.013, 0.102, 17.654], [9.142, 0.29, 22.003], [6.556, 5.539, 23.107], [2.776, 9.039, 21.715], [0.013, 3.791, 23.474], [3.892, 7.291, 22.006], [5.264, 0.29, 23.478], [0.012, 0.29, 23.476], [6.014, 4.358, 16.882], [-0.005, 2.097, 19.03], [3.849, 8.868, 17.779], [9.142, 7.29, 22.003], [7.404, 5.798, 16.908], [8.852, 1.501, 10.819], [-0.122, 1.466, 14.693], [0.582, 2.574, 17.069], [-0.035, 8.349, 12.553], [2.298, 2.364, 13.938], [7.282, 2.106, 15.491], [4.732, 3.286, 14.47], [2.004, 0.278, 16.555], [4.006, 8.651, 12.552], [3.037, 5.127, 13.978], [5.773, 1.753, 18.323], [4.38, 6.218, 12.169], [4.22, 0.968, 15.316], [0.981, 3.624, 10.75], [7.265, 3.898, 13.555], [6.607, 4.031, 19.632], [7.038, 7.524, 15.875]]}, "run_times": ["melt and quench of 2 cells with the learned potential PET-MAD, 64 runs (162 atoms): 2,131 to 4,715 s each on 4 vCPUs (AMD EPYC, Intel Xeon).", "r²SCAN relaxation, 127 runs (162 atoms): 116 to 2,075 s each on 16 vCPUs (AMD EPYC, Intel Xeon).", "HSE06 single point, 3 runs (162 atoms): 518 to 958 s each on 16 vCPUs (AMD EPYC)."]}